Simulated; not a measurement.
{"formula": "HgNiF2", "space_group": "Fdd2", "property": "refractive index and optical absorption", "method": {"name": "r²SCAN+U by independent particles, moved to HSE06's gap, without excitons, local fields, phonons or spin–orbit coupling", "program": "dft", "known_error": "We have no test on magnets, and in our tests on 54 other crystals with direct gaps over 1.2 eV, it missed the refractive index measured below the gap by 3% on average."}, "notes": ["In a magnet one shift for all transitions is crude, and those within an ion's own shell, which colour many such crystals, are missing. If p, d or f levels of Hg form a band edge, spin–orbit coupling mixes them, which can brighten a weak or forbidden transition, though not one that parity forbids, and can shrink the spread between polarisations.", "The onsets share the error of HSE06's gap. In our tests on 44 magnetic insulators of 3d metals, HSE06 missed the measured gap, mostly an edge of absorption, by 0.7 eV on average, and was usually too wide.", "The remaining notes are on the crystal's structure and ground state.", "In our tests on five chlorides and bromides, the gap in r²SCAN with a U was up to 1.5 eV too narrow. We have tested no fluoride, whose gap may be several eV too narrow.", "r²SCAN+U can choose the wrong magnetic order, or give one to a crystal that really has none.", "With a U, an order of the d orbitals can distort a crystal far more than it really does."], "caution": "Some of these results are doubtful; see the notes after them.", "values": {"refractive_index_at_long_wavelengths": 2.24, "electronic_permittivity": 5.01, "refractive_index_at_589_nm": 2.47, "refractive_index_at_589_nm_by_polarisation": {"along a": 2.42, "along b": 2.48, "along c": 2.5}, "birefringence_at_long_wavelengths": 0.078, "birefringence_at_589_nm": 0.082, "abbe_number": null, "onset_of_direct_absorption_at_1_per_μm_eV": 1.68, "onset_above_band_gap_eV": 0.27, "onset_of_direct_absorption_at_10_per_μm_eV": 2.81, "direct_absorption_at_589_nm_per_μm": 2.7, "efficiency_of_an_ideal_solar_cell_0.5_μm_thick_by_direct_absorption_percent": 22.2}, "structure": {"cell": {"a": 8.811, "b": 9.292, "c": 6.455}, "sites": [["Hg", "8a", 0, 0, 0], ["Ni", "8a", 0, 0, 0.4154], ["F", "16b", 0.1229, 0.3276, 0.8888]], "relaxed_in": "r²SCAN+U (U = 2.4 eV on Ni)", "starting_structure": "a calculated one from the Alexandria database"}, "ground_state": {"method": "r²SCAN+U", "program": "dft", "energy_above_hull_meV_per_atom": 256, "magnetic_order": "antiferromagnetic"}, "notes_on_the_results": {"notes": ["Every transition is moved up by 0.31 eV, which makes the least direct gap 1.62 eV, as in HSE06. The band gap in HSE06 is 1.40 eV, and without phonons nothing is absorbed between the two.", "The transition across r²SCAN+U's least direct gap, at Γ, is weak: its Kane energy 2|p|²/m is 0.82 eV, as a mean over polarisations (1.1 along a, 1.4 along b and 0.00 along c). The first transition at that point whose mean Kane energy is 1 eV or more lies 1.94 eV higher.", "Some polarisation reaches 1 per μm at 1.64 eV, and at 2.45 eV all of them do, a spread of 0.80 eV. By axis, it is first reached at 1.65 eV along a, 1.64 eV along b and 2.45 eV along c.", "Up to 9 eV, the mean ε₂, smoothed by 0.1 eV, has peaks of 3.1 at 3.1 eV, 3.7 at 3.6 eV, 9.5 at 4.4 eV and 2.8 at 7.1 eV.", "Light of 589 nm lies above the direct gap, so the index there is the real part of a complex one, which we haven't tested and which can change fast with the wavelength. The mean index rises by 0.1596 from 656 to 486 nm, for an Abbe number of 9.2, which doesn't count, since the crystal absorbs at or near those wavelengths.", "Sunlight (AM1.5G) offers 32.8 mA/cm² above the band gap of 1.40 eV, of which a film 500 nm thick on a mirror, with no reflection at its front, absorbs 22.1 by direct transitions. With only the radiative loss of a perfect absorber with that gap, a film's efficiency would be 22.2%.", "The remaining notes are on the crystal's structure and ground state.", "The crystal's relaxation began in space group I-42d with 8 atoms in the primitive cell, and didn't keep that symmetry."]}, "run_times": {"this_property": ["HSE06 single point with band energies, 2 runs (8 atoms, 4×4×4 k-mesh, bands at 2 k-points, spin-polarised): 27 to 38 s each on 16 vCPUs.", "PBEsol+U single point, 2 runs (8 atoms, 3×3×3 k-mesh, spin-polarised): 8 to 9 s each on 4 vCPUs (Intel Xeon).", "PBEsol+U search for the lowest filling of the orbitals (8 atoms, 3×3×3 k-mesh, spin-polarised, light settings): 30 s on 4 vCPUs (Intel Xeon).", "r²SCAN+U single point with independent-particle optics (8 atoms, 288 k-points, 144-point k-mesh for the optics, 90 bands, k·p interpolation between the k-points, spin-polarised): 27 s on 16 vCPUs (AMD EPYC).", "r²SCAN+U single point with independent-particle optics (8 atoms, 288 k-points, 1 k-point for the optics, 22 empty bands, spin-polarised): 69 s on 16 vCPUs (Intel Xeon).", "Together these used 46 vCPU-minutes."]}}